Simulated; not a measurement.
{"formula": "V2WO8", "space_group": "Cm", "property": "vacancy", "of": {"defect": "V vacancy", "site": ["V", "2a", 0.3792, 0, 0.2066], "charge": 0}, "method": {"name": "r²SCAN supercell, relaxed in a fixed cell", "program": "dft", "known_error": "In 25 pure metals the vacancy's energy was 0.3 eV from the measured one on average and up to 1.1 eV off, and five vacancies other than O's in compounds with a gap were 0.2 to 1.1 eV too low; no alloy or metallic compound was checked, and of magnetic compounds only two oxides, whose O vacancies were 0.3 and 0.9 eV too high."}, "notes": ["It is in a supercell of 99 atoms that repeats every 11.0 Å.", "In the compound the chemical potential of V is at most its element's, and wherever it is lower, the vacancy costs less by as much.", "Only the neutral defect was calculated, though in a crystal with a gap a charged one may cost less.", "An element's sites are numbered in the order in which the structure lists them.", "The values leave out spin–orbit coupling.", "The remaining notes are on the crystal's structure and ground state.", "The gap in r²SCAN is typically 20 to 30% too narrow, by our tests."], "values": {"formation_energy_with_its_atom_put_in_its_element_eV": 11.13, "the_same_with_no_atom_moved_eV": 16.75, "element_as": "bcc V (space group Im-3m)", "change_of_net_moment_muB": 1.0}, "structure": {"cell": {"a": 18.967, "b": 3.665, "c": 4.107, "beta": 90.12}, "sites": [["V", "2a", 0, 0, 0], ["V", "2a", 0.3792, 0, 0.2066], ["W", "2a", 0.1899, 0, 0.0252], ["O", "2a", 0.0007, 0, 0.6158], ["O", "2a", 0.0908, 0, 0.0978], ["O", "2a", 0.1898, 0, 0.6052], ["O", "2a", 0.2884, 0, 0.1023], ["O", "2a", 0.3777, 0, 0.5907], ["O", "2a", 0.4806, 0, 0.0955], ["O", "2a", 0.6894, 0, 0.1147], ["O", "2a", 0.8981, 0, 0.112]], "relaxed_in": "r²SCAN", "starting_structure": "a calculated one from the Alexandria database"}, "ground_state": {"method": "r²SCAN", "program": "dft", "energy_above_hull_meV_per_atom": 25, "magnetic_order": "none"}, "notes_on_the_results": {"notes": ["Of the sites that DFT relaxed, the cheapest is V2.", "Relaxing moves the nearest atoms: 2 O by 0.37 to 0.70 Å inwards. That counts only the distance from the site, and the whole move is up to 1.24 Å. The distances that shorten by 0.4 Å or more, to under 3.6 Å, are 1 O–O from 2.62 to 1.20 Å, 1 O–O from 2.72 to 1.70 Å, 1 O–V from 3.99 to 2.98 Å, 1 O–V from 3.83 to 3.16 Å, 1 O–O from 3.66 to 2.92 Å, 1 O–O from 4.11 to 3.28 Å and 3 more, which may include new bonds.", "The crystal's gap in r²SCAN is 1.62 eV, and the vacancy leaves no level deep in it, and no free electrons or holes.", "A learned potential (PET-OMat) gave DFT its first guesses. It also pushed the atoms around this vacancy to look for other minima, and the lowest that it reached in that way led DFT to the form that counts. Such a search can miss a still lower one. 20 further starting structures for DFT had a new bond or two between the vacancy's anions, or one anion moved into the empty site. Those gave no clearly lower form. Also relaxed: V1 from a starting structure with bonded anions, 0.04 eV higher (its largest move is O's 1.29 Å and its shortest new contact is O–O at 1.20 Å); V2 from a starting structure with an anion in the empty site, 0.07 eV higher (its largest move is O's 1.76 Å and its shortest new contact is O–O at 1.19 Å); V1 from a starting structure with bonded anions, 0.10 eV higher (its largest move is O's 1.69 Å and its shortest new contact is O–O at 1.19 Å); V2 from a starting structure with an anion in the empty site, 0.19 eV higher; V1 from its first guess, 0.34 eV higher; V2 from its first guess, 0.39 eV higher; V1 from a starting structure with an anion in the empty site, 0.53 eV higher; V2 from a starting structure with bonded anions, 0.56 eV higher; V2 from a starting structure with an anion in the empty site, 0.62 eV higher; V1 from a starting structure with bonded anions, 0.63 eV higher; V1 from a starting structure with an anion in the empty site, 0.73 eV higher; V2 from a starting structure with an anion in the empty site, 1.19 eV higher; and 5 more."]}, "run_times": {"this_property": ["The learned potential PET-OMat, relaxations of a supercell with a vacancy (98 atoms, 2 defect positions): 6.2 min on 16 vCPUs (AMD EPYC).", "r²SCAN relaxation in a fixed cell, 51 runs (6 k-points): from 46 s (99 atoms, 7 steps) to 8.2 min (98 atoms, 27 steps) on 16 vCPUs, summing to 1.9 h.", "r²SCAN single point, 56 runs (98 atoms, spin-polarised): from 34 s (6 k-points) to 2.3 min (16 k-points) on 16 vCPUs, summing to 52 min.", "r²SCAN single point, 2 runs (11 atoms): 10 s (54 k-points) and 14 s (144 k-points) on 4 vCPUs (AMD EPYC).", "Together these used 46 vCPU-hours.", "Its runs, timed or not, include those on the perfect crystal, but not any shared ones behind its element's energy."]}}